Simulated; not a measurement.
{"series": "Ions by the loss of F from WF₄₋ₙClₙ, in the gas", "what_changes": "the number of F ligands that Cl replaces, n", "about": "These values are gathered from the members' own records, and the series may have further members that aren't given here. A pair of members is compared in the methods that have both. The methods disagree on it if two put it in opposite orders, each by more than any stated margin, and it's otherwise too close to tell if one is within that margin. Signs are counted likewise. A percentage is null where the mean size is within the margin. Agreement between methods doesn't show that they're right.", "quantities": [{"quantity": "the threshold at 0 K of dissociative attachment, with the electron on what is lost, in eV", "methods_and_checks": ["A threshold is the least energy that an electron has to bring for the parts at rest, with no barrier or resonance calculated, and a negative one means that the step gives out energy. Single points in PySCF, in a triple-zeta basis with diffuse functions (quadruple zeta for CCSD(T)), on ωB97X-D3(BJ) structures, with a shared spin–orbit shift and, unless the value is vertical, zero-point energy. A member may never have been made. Each ion has the lowest form that any start reached. Other isomers weren't searched for, and may lie lower. Thresholds of attachment aren't checked against measurements."], "members": [{"member": "e⁻ + WF4 → WF3 + F⁻", "note": "The doublet of WF3 lies too close to its quartet to be sure of its spin.", "ωB97M-V": 2.17, "PBE0-D3(BJ)": 1.98, "r²SCAN-D4": 2.27, "B2GP-PLYP-D3(BJ)": 2.12, "CCSD(T)": 2.11}, {"member": "e⁻ + WF3Cl → WF2Cl + F⁻", "note": "The triplet of WF3Cl lies too close to its singlet to be sure of its spin.", "ωB97M-V": 1.85, "PBE0-D3(BJ)": 1.69, "r²SCAN-D4": 2.02, "B2GP-PLYP-D3(BJ)": 1.83, "CCSD(T)": 1.8}, {"member": "e⁻ + WF2Cl2 → WFCl2 + F⁻", "ωB97M-V": 1.69, "PBE0-D3(BJ)": 1.7, "r²SCAN-D4": 1.88, "B2GP-PLYP-D3(BJ)": 1.68, "CCSD(T)": 1.59}, {"member": "e⁻ + WFCl3 → WCl3 + F⁻", "ωB97M-V": 1.74, "PBE0-D3(BJ)": 1.77, "r²SCAN-D4": 1.96, "B2GP-PLYP-D3(BJ)": 1.75, "CCSD(T)": 1.66}], "agreement": {"margin": 0.05, "all methods": {"on_each_member's_sign": {"agree": 4, "disagree": 0}, "on_each_pair's_order": {"agree": 3, "disagree": 1, "too_close_to_tell": 2}}, "PBE0-D3(BJ) against ωB97M-V": {"on_each_member's_sign": {"agree": 4, "disagree": 0}, "on_each_pair's_order": {"agree": 3, "disagree": 1, "too_close_to_tell": 2}, "mean_difference": -0.0775, "mean_absolute_difference_as_percent_of_the_mean_size": 5.2, "mean_absolute_difference_in_changes_between_members_as_percent_of_their_mean_size": 53.5}, "r²SCAN-D4 against ωB97M-V": {"on_each_member's_sign": {"agree": 4, "disagree": 0}, "on_each_pair's_order": {"agree": 5, "disagree": 0, "too_close_to_tell": 1}, "mean_difference": 0.17, "mean_absolute_difference_as_percent_of_the_mean_size": 9.1, "mean_absolute_difference_in_changes_between_members_as_percent_of_their_mean_size": 24.5}, "B2GP-PLYP-D3(BJ) against ωB97M-V": {"on_each_member's_sign": {"agree": 4, "disagree": 0}, "on_each_pair's_order": {"agree": 5, "disagree": 0, "too_close_to_tell": 1}, "mean_difference": -0.0175, "mean_absolute_difference_as_percent_of_the_mean_size": 1.2, "mean_absolute_difference_in_changes_between_members_as_percent_of_their_mean_size": 12.3}, "CCSD(T) against ωB97M-V": {"on_each_member's_sign": {"agree": 4, "disagree": 0}, "on_each_pair's_order": {"agree": 5, "disagree": 0, "too_close_to_tell": 1}, "mean_difference": -0.0725, "mean_absolute_difference_as_percent_of_the_mean_size": 3.9, "mean_absolute_difference_in_changes_between_members_as_percent_of_their_mean_size": 11.0}}}, {"quantity": "the threshold at 0 K of dissociative ionisation, in eV", "methods_and_checks": ["A threshold is the least energy that an electron has to bring for the parts at rest, with no barrier or resonance calculated, and a negative one means that the step gives out energy. Single points in PySCF, in a triple-zeta basis with diffuse functions (quadruple zeta for CCSD(T)), on ωB97X-D3(BJ) structures, with a shared spin–orbit shift and, unless the value is vertical, zero-point energy. A member may never have been made. Each ion has the lowest form that any start reached. Other isomers weren't searched for, and may lie lower. The check that follows covers only the members that are marked as within it. On 16 measured thresholds of dissociative ionisation (of halomethanes, three hydrides and three carbonyls), ωB97M-V is off by a mean of 0.25 eV (2.1%), which passes the limit of 3% that was set beforehand, as do its trends."], "members": [{"member": "e⁻ + WF4 → WF3⁺ + F + 2 e⁻", "note": "The methods disagree on the spin of WF3⁺: the triplet is lower in PBE0-D3(BJ) and B2GP-PLYP-D3(BJ), by up to 0.09 eV. The relaxed WF3⁺ is taken as the singlet in every method. In ωB97M-V, WF3⁺ is a mixture of spins (⟨S²⟩ is 0.47, against 0.00 for a pure singlet), and no energy is corrected for that.", "ωB97M-V": 13.88, "PBE0-D3(BJ)": 13.72, "r²SCAN-D4": 13.83, "B2GP-PLYP-D3(BJ)": 13.9, "CCSD(T)": 13.96}, {"member": "e⁻ + WF3Cl → WF2Cl⁺ + F + 2 e⁻", "note": "The triplet of WF3Cl lies too close to its singlet to be sure of its spin. The singlet of WF2Cl⁺ lies too close to its triplet to be sure of its spin.", "ωB97M-V": 13.59, "PBE0-D3(BJ)": 13.3, "r²SCAN-D4": 13.56, "B2GP-PLYP-D3(BJ)": 13.51, "CCSD(T)": 13.56}, {"member": "e⁻ + WF2Cl2 → WFCl2⁺ + F + 2 e⁻", "note": "The singlet of WFCl2⁺ lies too close to its triplet to be sure of its spin.", "ωB97M-V": 13.37, "PBE0-D3(BJ)": 13.2, "r²SCAN-D4": 13.29, "B2GP-PLYP-D3(BJ)": 13.24, "CCSD(T)": 13.26}, {"member": "e⁻ + WFCl3 → WCl3⁺ + F + 2 e⁻", "note": "The singlet of WCl3⁺ lies too close to its triplet to be sure of its spin.", "ωB97M-V": 13.39, "PBE0-D3(BJ)": 13.21, "r²SCAN-D4": 13.32, "B2GP-PLYP-D3(BJ)": 13.24, "CCSD(T)": 13.26}], "agreement": {"margin": 0.05, "all methods": {"on_each_member's_sign": {"agree": 4, "disagree": 0}, "on_each_pair's_order": {"agree": 5, "disagree": 0, "too_close_to_tell": 1}}, "PBE0-D3(BJ) against ωB97M-V": {"on_each_member's_sign": {"agree": 4, "disagree": 0}, "on_each_pair's_order": {"agree": 5, "disagree": 0, "too_close_to_tell": 1}, "mean_difference": -0.2, "mean_absolute_difference_as_percent_of_the_mean_size": 1.5, "mean_absolute_difference_in_changes_between_members_as_percent_of_their_mean_size": 23.1}, "r²SCAN-D4 against ωB97M-V": {"on_each_member's_sign": {"agree": 4, "disagree": 0}, "on_each_pair's_order": {"agree": 5, "disagree": 0, "too_close_to_tell": 1}, "mean_difference": -0.0575, "mean_absolute_difference_as_percent_of_the_mean_size": 0.4, "mean_absolute_difference_in_changes_between_members_as_percent_of_their_mean_size": 9.8}, "B2GP-PLYP-D3(BJ) against ωB97M-V": {"on_each_member's_sign": {"agree": 4, "disagree": 0}, "on_each_pair's_order": {"agree": 5, "disagree": 0, "too_close_to_tell": 1}, "mean_difference": -0.085, "mean_absolute_difference_as_percent_of_the_mean_size": 0.7, "mean_absolute_difference_in_changes_between_members_as_percent_of_their_mean_size": 32.4}, "CCSD(T) against ωB97M-V": {"on_each_member's_sign": {"agree": 4, "disagree": 0}, "on_each_pair's_order": {"agree": 5, "disagree": 0, "too_close_to_tell": 1}, "mean_difference": -0.0475, "mean_absolute_difference_as_percent_of_the_mean_size": 0.6, "mean_absolute_difference_in_changes_between_members_as_percent_of_their_mean_size": 41.0}}}, {"quantity": "the threshold at 0 K of dissociative attachment, with the electron on what remains, in eV", "methods_and_checks": ["A threshold is the least energy that an electron has to bring for the parts at rest, with no barrier or resonance calculated, and a negative one means that the step gives out energy. Single points in PySCF, in a triple-zeta basis with diffuse functions (quadruple zeta for CCSD(T)), on ωB97X-D3(BJ) structures, with a shared spin–orbit shift and, unless the value is vertical, zero-point energy. A member may never have been made. Each ion has the lowest form that any start reached. Other isomers weren't searched for, and may lie lower. Thresholds of attachment aren't checked against measurements."], "members": [{"member": "e⁻ + WF4 → WF3⁻ + F", "ωB97M-V": 4.25, "PBE0-D3(BJ)": 4.11, "r²SCAN-D4": 4.45, "B2GP-PLYP-D3(BJ)": 4.22, "CCSD(T)": 4.14}, {"member": "e⁻ + WF3Cl → WF2Cl⁻ + F", "note": "The triplet of WF3Cl lies too close to its singlet to be sure of its spin.", "ωB97M-V": 3.83, "PBE0-D3(BJ)": 3.74, "r²SCAN-D4": 4.12, "B2GP-PLYP-D3(BJ)": 3.83, "CCSD(T)": 3.74}, {"member": "e⁻ + WF2Cl2 → WFCl2⁻ + F", "note": "The triplet of WFCl2⁻ lies too close to its quintet to be sure of its spin.", "ωB97M-V": 3.54, "PBE0-D3(BJ)": 3.46, "r²SCAN-D4": 3.74, "B2GP-PLYP-D3(BJ)": 3.61, "CCSD(T)": 3.42}, {"member": "e⁻ + WFCl3 → WCl3⁻ + F", "ωB97M-V": 3.23, "PBE0-D3(BJ)": 3.2, "r²SCAN-D4": 3.52, "B2GP-PLYP-D3(BJ)": 3.36, "CCSD(T)": 3.15}], "agreement": {"margin": 0.05, "all methods": {"on_each_member's_sign": {"agree": 4, "disagree": 0}, "on_each_pair's_order": {"agree": 6, "disagree": 0}}, "PBE0-D3(BJ) against ωB97M-V": {"on_each_member's_sign": {"agree": 4, "disagree": 0}, "on_each_pair's_order": {"agree": 6, "disagree": 0}, "mean_difference": -0.085, "mean_absolute_difference_as_percent_of_the_mean_size": 2.3, "mean_absolute_difference_in_changes_between_members_as_percent_of_their_mean_size": 10.1}, "r²SCAN-D4 against ωB97M-V": {"on_each_member's_sign": {"agree": 4, "disagree": 0}, "on_each_pair's_order": {"agree": 6, "disagree": 0}, "mean_difference": 0.245, "mean_absolute_difference_as_percent_of_the_mean_size": 6.6, "mean_absolute_difference_in_changes_between_members_as_percent_of_their_mean_size": 10.7}, "B2GP-PLYP-D3(BJ) against ωB97M-V": {"on_each_member's_sign": {"agree": 4, "disagree": 0}, "on_each_pair's_order": {"agree": 6, "disagree": 0}, "mean_difference": 0.0425, "mean_absolute_difference_as_percent_of_the_mean_size": 1.5, "mean_absolute_difference_in_changes_between_members_as_percent_of_their_mean_size": 16.4}, "CCSD(T) against ωB97M-V": {"on_each_member's_sign": {"agree": 4, "disagree": 0}, "on_each_pair's_order": {"agree": 6, "disagree": 0}, "mean_difference": -0.1, "mean_absolute_difference_as_percent_of_the_mean_size": 2.7, "mean_absolute_difference_in_changes_between_members_as_percent_of_their_mean_size": 4.2}}}]}